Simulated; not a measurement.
{"formula": "La2Zn3In3", "space_group": "Pmmm", "property": "optical response and colour of a metal", "method": {"name": "r²SCAN", "program": "dft", "known_error": "In our tests on 21 metals, its reflectance near 633 nm missed the measured one by 4 percentage points in the median, but by 19 to 28 in copper, TiN and AuAl₂, and in an earlier test by 38 in VN."}, "notes": ["The spectrum is that of independent particles, without local fields or spin–orbit coupling. The free electrons' damping isn't calculated, but taken as 0.1 eV. The transitions between bands are smeared by 0.1 eV, and their lifetimes, which would smooth peaks and dips, are left out.", "A reflectance is a flat surface's at normal incidence, and the colour is that of its mirror reflection in daylight. They and ε are means over polarisations. The film is free-standing and has that mean ε, and the sunlight is AM1.5G. The sphere is far smaller than the wavelength, and a value for a range is a mean over photon energy.", "r²SCAN misplaces the f levels of La, so the transitions from or to them are unreliable.", "The lowest plasmon is taken as the first energy at which ε₁ rises through zero with an ε₂ under 2, or under 5 if that zero is sharp. The strongest peak of energy loss can lie far higher. Over 8 eV ε₁ often grazes zero, so the plasmon can be many eV wide, and another zero could have counted. Its energy hasn't been tested against measurement."], "values": {"unscreened_plasma_energy_of_free_electrons_eV": 4.1, "least_unscreened_plasma_energy_over_polarisations_eV": 3.33, "polarisation_of_plasmon_and_onset": "along b", "lowest_plasmon_eV": 12.01, "interband_onset_eV": null, "reflectance_percent": {"450 nm": 64, "550 nm": 71, "633 nm": 73, "650 nm": 74}, "permittivity_at_633_nm": {"ε1": -17, "ε2": 19}, "interband_ε2": {"0.5 eV": 56, "0.75 eV": 56, "1 eV": 60, "1.25 eV": 54, "1.5 eV": 39, "2 eV": 18, "3 eV": 6.4, "5 eV": 7.6}, "plasmonic_quality_−ε1/ε2_at_633_nm": 0.89, "colour_CIELAB": {"L*": 88, "a*": -2, "b*": 5, "C*": 6}, "sunlight_absorbed_by_an_opaque_piece_percent": 30, "daylight_through_a_10_nm_film_percent": 24, "width_of_hyperbolic_range_eV": 0.0, "absorption_of_a_small_sphere_in_water_um2_per_um3": {"400 to 700 nm": 21, "700 to 1350 nm": 3.0}, "mean_interband_ε2_from_800_to_2500_nm": 54}, "structure": {"cell": {"a": 4.658, "b": 4.463, "c": 9.448}, "sites": [["La", "2q", 0, 0, 0.2434], ["Zn", "1e", 0, 0.5, 0], ["Zn", "2t", 0.5, 0.5, 0.2711], ["In", "1b", 0.5, 0, 0], ["In", "1d", 0.5, 0, 0.5], ["In", "1g", 0, 0.5, 0.5]], "relaxed_in": "r²SCAN", "starting_structure": "a guess, made by putting other elements into a known structure and scaling its cell"}, "ground_state": {"method": "r²SCAN", "program": "dft", "energy_above_hull_meV_per_atom": 200, "magnetic_order": "none"}, "notes_on_the_results": {"notes": ["The free electrons' plasma energy is 4.10 eV (3.9 along a, 4.9 along b and 3.3 along c). The plasmon is given for light polarised along b, where the crystal conducts best. With the transitions between bands, the lowest plasmon lies at 12.01 eV, where that polarisation's ε₁ rises through zero and ε₂, with the free electrons' part, is 0.37.", "Up to 8 eV, the mean ε₂ of the transitions between bands has a local peak of 8.5 at 4.2 eV. For light polarised along b, the ε₂ of the transitions between bands is already over 1 at 0.3 eV, the lowest energy that is looked at, so no onset is given. A clear window, in which it stays under 1 just above the plasmon, is looked for only where the plasmon lies under 5 eV.", "At 633 nm, depending on the polarisation, it reflects 74% along a, 74% along b and 71% along c, a contrast of 2 points by the unrounded values.", "Between 0.5 and 5 eV, a small sphere of it in water absorbs with its most prominent peak at 3.18 eV, where its cross-section for each volume is 59 μm² per μm³ and ε is −3.6 + 5.3i for the polarisation that absorbs most. The sphere's plasmon needs ε₁ near −3.5 and a small ε₂.", "From 0.46 eV to 1.16 eV, ε₁ is negative for one polarisation and positive for another, and that is the widest of several such stretches. But to count as hyperbolic it has to be larger in size than ε₂ in both, and no such range is 0.05 eV wide. Within that stretch it comes nearest at 0.69 eV, where ε is 20 + 58i along a, −27 + 69i along b and 21 + 53i along c."]}, "run_times": {"this_property": ["r²SCAN single point with independent-particle optics (8 atoms, 294 k-points, 147-point k-mesh for the optics, 130 bands, k·p interpolation between the k-points): 90 s on 4 vCPUs (AMD EPYC)."]}}